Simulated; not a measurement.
{"title": "H• breaking the Si–Si back bond of (*Si)₂(*SiH)SiH, on Si(100)-(2×1), with one H on each dimer atom", "sort": "a radical's attack on a back bond", "process": "chemical etching, by neutral molecules or atoms in a vacuum, with no ions, light or solvent", "equation": "(*Si)₂(*SiH)SiH + H(g) → (*Si)(*SiH)SiH₂ + *Si•", "notation": "A star marks an atom that is bound to the rest of the solid, a dot a dangling bond, and (g) one molecule or atom in the gas.", "surface": "Si(100)-(2×1), with one H on each dimer atom.", "molecules": ["H, hydrogen atom"], "series": [{"series": "A radical breaks one of a surface atom's bonds (the etchant: H; the surface: Si(100)-(2×1), with one H on each dimer atom; the site: 1; the atom's end groups: H; the atom's bonds to the solid: 3; the atom that the radical attacks: the reacting one; the kind of bond: one to the solid)", "what_changes": "the bond", "here": "to *Si (a back bond)"}, {"series": "A radical breaks one of a surface atom's bonds (the etchant: H; the surface: Si(100)-(2×1), with one H on each dimer atom; the site: 1; the bond: to *Si (a back bond); the atom's end groups: H; the atom's bonds to the solid: 3; the atom that the radical attacks: the reacting one)", "what_changes": "the reacting element", "here": "Si"}, {"series": "A radical breaks one of a surface atom's bonds (the etchant: H; the surface: Si(100)-(2×1), with one H on each dimer atom; the site: 1; the atom's end groups: H; the atom's bonds to the solid: 3; the atom that the radical attacks: the reacting one; the kind of bond: one to the solid)", "what_changes": "the atom's replaced neighbours, and where an atom has unlike bonds the one that breaks", "here": "none, bond to *Si (a back bond)"}, {"series": "A radical breaks one of a surface atom's bonds (the etchant: H; the surface: Si(100)-(2×1), with one H on each dimer atom; the site: 1; the bond: to *Si (a back bond); the atom's end groups: H; the atom's bonds to the solid: 3; the atom that the radical attacks: the reacting one)", "what_changes": "the O atoms in its back bonds", "here": "0"}, {"series": "A radical breaks one of a surface atom's bonds (the etchant: H; the surface: Si(100)-(2×1), with one H on each dimer atom; the site: 1; the bond: to *Si (a back bond); the atom's end groups: H; the atom's bonds to the solid: 3; the atom that the radical attacks: the reacting one)", "what_changes": "the dopant", "here": "none"}, {"series": "A radical breaks one of a surface atom's bonds (the etchant: H; the surface: Si(100)-(2×1), with one H on each dimer atom; the site: 1; the bond: to *Si (a back bond); the atom's end groups: H; the atom's bonds to the solid: 3; the atom that the radical attacks: the reacting one)", "what_changes": "the strain, in %", "here": "0"}, {"series": "A radical breaks one of a surface atom's bonds (the etchant: H; the atom's end groups: H; the atom's bonds to the solid: 3; the atom that the radical attacks: the reacting one; the kind of bond: one to the solid)", "what_changes": "the surface and its site, and where an atom has unlike bonds the one that breaks", "here": "Si(100)-(2×1), with one H on each dimer atom; site 1; (*Si)₂(*SiH)SiH; bond to *Si (a back bond)"}, {"series": "A radical breaks one of a surface atom's bonds (the etchant: H; the surface: Si(100)-(2×1), with one H on each dimer atom; the site: 1; the atom's end groups at first: H; the atom that the radical attacks: the reacting one; the kind of bond: one to the solid; the earlier steps' gas: H₂)", "what_changes": "the number of earlier steps on that atom, and where an atom has unlike bonds the one that breaks", "here": "0, (*Si)₂(*SiH)SiH, bond to *Si (a back bond)"}], "method": {"slab": "The slab was cut from the bulk crystal, with 7 atomic layers and an H-capped back. The lowest 2 layers and their H are held. For this record DFT relaxed all but the 32 held atoms of the slab's 80 (Si₅₆H₂₄), in a periodic cell of 10.87 by 10.87 Å at 90° (1.18 nm²) that is 25 Å high.", "dft": "Plane-wave PAW DFT, with a cutoff of 510 eV (around which the plane waves fade out), a 2×2 mesh of k-points shifted from Γ by 0.5 and 0.5 of a step, Gaussian smearing of 0.01 eV and a dipole correction. Each gas is one molecule in a box, at the same cutoff. Structures were converged on r²SCAN+rVV10's own forces, to 0.03 eV/Å unless a doubt says otherwise, by our optimiser, in which a learned potential only chooses the next point. Each energy is then a single point with a search for lower electronic states, magnetic ones included. The values in HSE06-D3(BJ), rev-vdW-DF2 and RPBE are such single points on r²SCAN+rVV10's structures, and not those methods' own minima or saddles. RPBE has no dispersion term, so can put a state that dispersion binds, as it does a large adsorbed molecule, far too high.", "search": "Paths were searched with the potential PET-MAD (PET-MAD-S 1.6, learned from r²SCAN without spin), with D3(BJ) added. From 2 choices of reacting atoms it relaxed 80 poses with the bonds half made, tried to climb from 4 of them to saddles, and drove the bonds from 26 other starts, and found 0 paths. The lowest paths, if any, were then tried in DFT. A lower path, or another reaction altogether, may exist. Any barrier between the gas and the path's start wasn't searched for in DFT. Beside those counts, a second search from 24 new starts, with another learned potential, offered DFT no further path. Paths that begin after some other reaction were refused. The lowest product was also sought by a second search, from new starts. Products with no other broken bond were also sought from every side of the bond. The searches for paths gave DFT none of this step. In a further try DFT led the etchant to the bond along 5 open lines, which PET-MAD had helped to choose. On a line, one of the etchant's atoms was held near points 0.2 Å apart while the rest relaxed roughly, and was then let go. Saddles were sought freely from the humps of any line that ended as asked. Of 5 starts, 3 gave the step's new bonds with no other change, and 2 took the etchant to another atom or bond. The path that is given came from that try.", "clusters": "A value “on a cluster” is the slab's in HSE06-D3(BJ), plus the named method's less HSE06-D3(BJ)'s on H17Si9, which is cut from each structure around the reacting atoms, with H on its 12 cut bonds. A gas is its own cluster. Those runs are the DFT code's, all-electron and scalar-relativistic, with the functionals in x2c-TZVPPall with added diffuse functions, and with no counterpoise correction. CCSD(T) is on restricted Hartree–Fock orbitals, with a frozen core and frozen natural orbitals, in x2c-TZVPPall, and MP2 adds the step to x2c-QZVPPall with diffuse functions, without extrapolating. Whatever the cluster leaves out, such as most of a molecule's binding by dispersion, stays the hybrid's. As a test of the cut, the change from r²SCAN+rVV10 to HSE06-D3(BJ) in the reaction energy differs by 0.03 eV between cluster and slab, or 4% of that value.", "zero_point_terms": "They are harmonic, from the vibrations of 11 atoms at and around the reacting bonds, with all the others held.", "warnings": "The optimiser's points go through the program's interface for dynamics, which can warn of a trajectory's energy whenever the search jumps to an unrelated structure. A real change of electronic state at a given structure shows against its single point, and is then listed as a doubt."}, "known_errors": ["For five abstractions of H from silanes and germane by H or Br atoms in the gas, whose measured activation energies are 0.03 to 0.22 eV, r²SCAN+rVV10 and HSE06-D3(BJ) gave no barrier, and CCSD(T) on r²SCAN+rVV10's paths was 67% too low, so all missed our mark. The highest step of one atom's removal didn't predict the measured activation energies of eight whole etches of Si and SiO₂, and missed our mark. Three of those, all by halogens or their atoms, had a stage for which no path to a stable product was found, and the other five were off by 0.8 eV on average (about 80%).", "In a random 44 steps with a whole barrier, a harder search from another seed moved that by a mean 0.04 eV (3%), and lowered no highest saddle by over 0.05 eV, but in two it found only a barrier 0.3 or 0.5 eV (5 or 48%) higher. Of eight with a partial or stray path, it lowered one by 1.05 eV (75% of those barriers' mean). Of 11 with no barrier, it gave a saddle in one. ", "Energies are electronic ones, extrapolated to no smearing, with no zero-point, thermal or entropy terms and no spin–orbit coupling. They hold for this slab and coverage, and the slab's size wasn't varied for this case."], "doubts": ["Semilocal DFT spreads an unpaired electron too widely, which usually lowers a radical's barriers, and can remove them.", "This is the flat monohydride, whereas a wafer that was last cleaned in HF is rougher and richer in H."], "reacting_bonds": {"mechanism_searched": "The radical binds to the reacting Si atom, and the bond parts. An attack on the bond's other atom is another step.", "site_and_mechanism": "directly", "bonds_to_form": ["Si49–H81"], "bonds_to_break": ["Si49–Si48"]}, "outcome": "No barrier was found along this path. DFT followed it to the reacted state. It starts 0.06 eV below the reactants apart, with the gas's nearest atom 2.4 Å from one of the surface's. The etchant was led in along one line, and was let go 1.9 Å from the atom at which it was aimed. From any point to a later one the energy rose by no more than 0.01 eV. A free etchant may well be drawn to another atom first.", "values": [{"quantity": "barrier from the path's start to its end", "definition": "No saddle was found, in r²SCAN+rVV10. The other methods didn't test that.", "eV": {"r²SCAN+rVV10": 0.0}}, {"quantity": "reaction energy", "definition": "The energy of the path's end less that of the reactants apart. It's negative where the step releases energy. The product is the minimum in which this path ends, and may not be the lowest.", "eV": {"r²SCAN+rVV10": -0.99, "CCSD(T) on a cluster": -0.91, "HSE06-D3(BJ)": -0.92, "rev-vdW-DF2": -1.07, "RPBE": -0.85, "ωB97M-V on a cluster": -0.96}, "agreement": "The slab's 3 methods with dispersion agree on the sign, and span 0.15 eV, or 15% of r²SCAN+rVV10's value. RPBE, without dispersion, has the same sign as r²SCAN+rVV10.", "zero_point_term_to_add_eV": {"r²SCAN+rVV10": 0.19}}], "notes": ["A separate search over sites and conformers found no product of this equation alone that lies more than 0.05 eV below this path's."], "states": {"about": "All of these are r²SCAN+rVV10's, unless a key names another method. An atom's number is its place in the cell, and a bonded neighbour is any atom within about 1.3 times the sum of the covalent radii, which at a saddle can be a mere contact. Energies count from the surface before the step, with any arriving gas far away. Stiff vibrations are the harmonic ones above 1300 cm⁻¹, of the atoms around the reacting bonds alone. Bader's charges are left out where their basins were doubtful, and on a slab with covalent bonds between like atoms, where their signs can mislead. Löwdin's are on another scale, and are too positive by the electrons that their orbitals miss, as their mean shows. Atoms' moments are Hirshfeld's. A slab's gap and edges are those of the whole thin slab at its k-points, surface states and underside included, so they aren't the material's own. Those points omit Γ, so they can overstate even the slab's gap, and serve only to compare states. The dipole is the whole cell's, and is positive where its positive end is on top.", "in_order": [{"state": "the surface before the step", "is": "a minimum", "lengths_Å": {"Si49–Si48": 2.36}, "stiff_vibrations_per_cm": [2154, 2157, 2162], "bonded_neighbours_Å": {"Si48": "Si36 2.35, Si49 2.36, Si56 2.36, Si33 2.38", "Si49": "H73 1.49, Si41 2.36, Si48 2.36, Si52 2.41"}, "loewdin_charges_e": {"Si48": 0.02, "Si49": 0.15, "mean of all atoms": 0.04}, "gap_eV": {"r²SCAN+rVV10": 1.69, "HSE06-D3(BJ)": 2.12}, "band_edges_from_the_vacuum_eV": {"r²SCAN+rVV10": {"highest_filled": -5.24, "lowest_empty": -3.56}, "HSE06-D3(BJ)": {"highest_filled": -5.49, "lowest_empty": -3.37}}, "dipole_e_Å": 0.04}, {"state": "the arriving gas", "is": "an atom of H", "bonded_neighbours_Å": {"H81": "none"}, "loewdin_charges_e": {"H81": 0.0, "mean of all atoms": 0.0}, "moments_muB": {"molecule": 1.0, "H81": 1.0}}, {"state": "the path's start", "is": "no minimum, but the outer end of the line along which the etchant was led", "energy_eV": -0.06, "lengths_Å": {"Si49–H81": 3.45, "Si49–Si48": 2.36}}, {"state": "the path's end", "is": "a minimum", "energy_eV": -0.99, "lengths_Å": {"Si49–H81": 1.5, "Si49–Si48": 3.31}, "stiff_vibrations_per_cm": [2110, 2150, 2160, 2177], "bonded_neighbours_Å": {"Si48": "Si36 2.32, Si56 2.34, Si33 2.34", "Si49": "H73 1.49, H81 1.50, Si52 2.39, Si41 2.39", "H81": "Si49 1.50"}, "loewdin_charges_e": {"Si48": 0.01, "Si49": 0.26, "H81": -0.07, "mean of all atoms": 0.04}, "moments_muB": {"cell": 1.0, "Si48": 0.49}, "gap_eV": {"r²SCAN+rVV10": 0.91, "HSE06-D3(BJ)": 1.21}, "dipole_e_Å": 0.01}]}, "structures": {"about": "Positions in Å of the reacting groups and the atoms that hold them, with the vacuum along +z. The minima and saddles are r²SCAN+rVV10's. The slab is periodic in its plane, so two bonded atoms may be printed a cell apart.", "the path's start": "Si33 0.00 5.44 12.49; Si36 2.72 2.72 12.23; Si41 4.15 6.72 13.72; Si48 1.44 4.00 13.72; Si49 3.23 4.93 14.95; Si52 4.93 3.22 14.95; Si56 0.51 2.21 14.94; H73 2.85 5.31 16.34; H81 4.42 5.52 18.12", "the path's end": "Si33 -0.04 5.45 12.44; Si36 2.74 2.74 12.23; Si41 4.16 6.68 13.80; Si48 1.33 3.96 13.61; Si49 3.78 5.08 15.53; Si52 5.06 3.14 15.00; Si56 0.50 2.23 14.94; H73 2.42 4.87 16.09; H81 4.57 5.64 16.68"}, "run_times": ["search for the step's paths with the learned potential PET-MAD and D3(BJ), 2 runs (81 atoms): 211 to 2,844 s each on 16 vCPUs (AMD EPYC, Intel Xeon).", "starts for a second search with the learned potential PET-MAD and D3(BJ), 2 runs (81 atoms): 78 to 125 s each on 8 vCPUs (AMD EPYC).", "searches for saddles and their ends with a learned potential, and not DFT, 2 runs (81 atoms): 40 to 45 s each on one shared H100.", "search for the lowest product with the learned potential PET-MAD and D3(BJ) (81 atoms): 194 s on 16 vCPUs (AMD EPYC).", "r²SCAN+rVV10 relaxation, with the learned potential PET-MAD choosing the steps, 4 runs (80 to 81 atoms): 22 to 133 s each on 16 vCPUs (AMD EPYC, Intel Xeon).", "r²SCAN+rVV10 single point, with a search for lower electronic states, 8 runs (80 to 81 atoms): 38 to 413 s each on 16 vCPUs (AMD EPYC, Intel Xeon).", "r²SCAN+rVV10 relaxation of a molecule in the DFT code, with the learned potential PET-MAD choosing the steps (1 atoms): 36 s on 8 vCPUs (AMD EPYC).", "r²SCAN+rVV10 single point of a molecule in the DFT code, with a search for lower electronic states (1 atoms): 39 s on 8 vCPUs (AMD EPYC).", "r²SCAN+rVV10 search for saddles and their ends in the DFT code, with the learned potential PET-MAD choosing the steps (81 atoms): 243 s on 16 vCPUs (AMD EPYC).", "rev-vdW-DF2 single point of a molecule in the DFT code, with a search for lower electronic states (1 atoms): 11 s on 8 vCPUs (AMD EPYC).", "RPBE single point of a molecule in the DFT code, with a search for lower electronic states (1 atoms): 8 s on 8 vCPUs (AMD EPYC).", "HSE06-D3(BJ) single point of a molecule in the DFT code, with a search for lower electronic states (1 atoms): 8 s on 8 vCPUs (AMD EPYC).", "rev-vdW-DF2 single point, with a search for lower electronic states, 3 runs (80 to 81 atoms): 26 to 83 s each on 16 vCPUs (AMD EPYC, Intel Xeon).", "RPBE single point, with a search for lower electronic states, 3 runs (80 to 81 atoms): 30 to 71 s each on 16 vCPUs (AMD EPYC).", "HSE06-D3(BJ) single point, with a search for lower electronic states, 2 runs (80 to 81 atoms): 12 to 15 s each on one H200.", "r²SCAN+rVV10 force constants by finite differences in the DFT code, 4 runs (80 to 81 atoms): 239 to 2,510 s each on 16 vCPUs (AMD EPYC, Intel Xeon).", "r²SCAN+rVV10 force constants by finite differences in the DFT code (1 atoms): 29 s on 8 vCPUs (AMD EPYC).", "single points of a molecule or a capped cluster in HSE06-D3(BJ), ωB97M-V, r²SCAN+rVV10, in a triple-zeta basis, in the DFT code, 5 runs (1 to 29 atoms): 4 to 100 s each on 8 vCPUs (AMD EPYC, Intel Xeon).", "CCSD(T) of a molecule or a capped cluster in a triple-zeta basis, with MP2 in a quadruple-zeta one, in the DFT code, 4 runs (25 to 29 atoms): 69 to 706 s each on 32 vCPUs (AMD EPYC, Intel Xeon).", "CCSD(T) of a molecule or a capped cluster in a triple-zeta basis, with MP2 in a quadruple-zeta one, in the DFT code (1 atoms): 3 s on 8 vCPUs (AMD EPYC).", "search for open lines to the bond with the learned potential PET-MAD and D3(BJ) (81 atoms): 289 s on 16 vCPUs (AMD EPYC).", "r²SCAN+rVV10 search for a direct attack in the DFT code, with the learned potential PET-MAD choosing the steps, 5 runs (81 atoms): 514 to 1,792 s each on 16 vCPUs (AMD EPYC, Intel Xeon).", "first guesses at the step's saddles with the learned potential PET-MAD and D3(BJ) (81 atoms): 89 s on 16 vCPUs (AMD EPYC).", "relaxations with a learned potential, and not DFT (81 atoms): 13 s on one shared H100.", "checks of the proposed structures with the learned potential PET-MAD and D3(BJ) (81 atoms): 11 s on 8 vCPUs (AMD EPYC).", "search for an intact product with the learned potential PET-MAD and D3(BJ) (81 atoms): 292 s on 16 vCPUs (AMD EPYC).", "HSE06-D3(BJ) single point, with a search for lower electronic states (81 atoms): 491 s on 16 vCPUs (Intel Xeon)."]}